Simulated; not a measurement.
{"formula": "TlLaTiO4", "space_group": "P4/nmm", "property": "relaxed structure and formation energy", "method": {"name": "r²SCAN+rVV10", "program": "our DFT code", "known_error": "On layered crystals in our tests, it missed measured formation enthalpies by 0.08 eV per atom and volumes by 1.9% on average. Its competing phases and elements may have used any of our builds. Put on one zero, their energies agreed within 0.13 meV per atom in nine of ten, but about one magnetic run in fifty ended in another state."}, "notes": ["The values with spin–orbit coupling rest on a further run, with no atom moved. All the others leave it out. In our tests on six compounds, our DFT code and VASP differed by 0.01 eV per atom on average in the coupling's effect on the formation energy.", "The hull is built from a list of measured and predicted phases of these elements, in the same method. Most of those were relaxed by a learned potential and then loosely by DFT, which in a few left the potential's cell as it was.", "In our tests the cohesive energies of 22 transition metals missed by 0.4 eV per atom on average, and a compound carries its elements' errors in proportion.", "Without spin–orbit coupling, which lowers free atoms of Tl, Pb, Bi and Po, the cohesive energy is too high.", "A label such as O1 counts that element's sites, in the structure's order.", "Our list of phases has no other structure of this formula, so none was compared.", "The gap in r²SCAN+rVV10 is typically 20 to 30% too narrow, by our tests."], "values": {"formation_energy_eV_per_atom": -3.025, "energy_above_hull_meV_per_atom": 28, "cohesive_energy_eV_per_atom": 6.3, "band_gap_eV": 2.67, "gap_is_direct": false, "least_direct_gap_eV": 2.95, "density_g_per_cm3": 7.27, "volume_Å3_per_atom": 14.86, "magnetic_order": "none", "formation_energy_with_spin_orbit_eV_per_atom": -3.002, "band_gap_with_spin_orbit_eV": 2.66, "least_direct_gap_with_spin_orbit_eV": 2.82, "dimensions_of_bonding": 2, "is_polar": false, "nearest_neighbours_Å": {"Ti–O": 1.76, "La–O": 2.37, "Tl–O": 2.75}, "neighbours": {"Tl": "4 O at 2.75 Å [TlO₄, all to one side, with angles of 86 and 151°]", "La": "9 O (1 at 2.37, 4 at 2.52 and 4 at 2.71 Å)", "Ti": "6 O (1 at 1.76, 4 at 1.94 and 1 at 2.64 Å) [TiO₅ square pyramid]", "O1": "5 La (1 at 2.37 and 4 at 2.71 Å) and 1 Ti at 2.64 Å", "O2": "1 Ti at 1.76 Å and 4 Tl at 2.75 Å", "O3": "2 Ti at 1.94 Å (153° apart) and 2 La at 2.52 Å"}, "shortest_distances_of_other_pairs_Å": {"La–Ti": 3.42, "Tl–Ti": 3.62, "Tl–Tl": 3.73, "La–La": 3.77, "Ti–Ti": 3.77}, "lowest_mixture_of_other_formulas": [{"formula": "La2Ti2O7", "space_group": "P2_1", "share_of_atoms": 0.786, "formation_energy_eV_per_atom": -3.701, "structure_is_from": "the Materials Project"}, {"formula": "Tl2O", "space_group": "R-3m", "share_of_atoms": 0.214, "formation_energy_eV_per_atom": -0.68, "structure_is_from": "the Materials Project"}], "energy_above_that_mixture_meV_per_atom": 28}, "structure": {"origin_choice": 2, "cell": {"a": 3.767, "c": 14.66}, "sites": [["Tl", "2c", 0.25, 0.25, 0.0891], ["La", "2c", 0.25, 0.25, 0.4021], ["Ti", "2c", 0.25, 0.25, 0.7438], ["O", "2c", 0.25, 0.25, 0.564], ["O", "2c", 0.25, 0.25, 0.8638], ["O", "4f", 0.75, 0.25, 0.2876]], "relaxed_in": "r²SCAN+rVV10", "before_relaxation": {"source": "a calculated one, made by putting other elements into a structure from the Materials Project or the Crystallography Open Database and relaxing it with the learned potential PET-OMat", "space_group": "P4/nmm", "origin_choice": 2, "cell": {"a": 3.789, "c": 15.461}, "sites": [["Tl", "2c", 0.25, 0.25, 0.1001], ["La", "2c", 0.25, 0.25, 0.4066], ["Ti", "2c", 0.25, 0.25, 0.7346], ["O", "2c", 0.25, 0.25, 0.5594], ["O", "2c", 0.25, 0.25, 0.8499], ["O", "4f", 0.75, 0.25, 0.2967]]}}, "notes_on_the_results": {"notes": ["DFT reaches this structure both by itself and after a learned potential has taken the relaxation's first steps. No distortion of lower symmetry was looked for, except any that an order of spins or orbitals brings, so the crystal may be unstable against one.", "Through its 4 O, Tl shares edges with 4 Tl, and corners with 4 Tl (Tl–O–Tl 151°) and 4 Ti. Through its 9 O, La shares faces with 4 La and 4 Ti, edges with 4 La, and corners with 4 La and 1 Ti. Through its 6 O, Ti shares faces with 4 La, and corners with 4 Tl, 1 La and 4 Ti (Ti–O–Ti 153°).", "The strongest bonds, judged by their lengths, form layers, and the shortest contact between those is Tl–O at 3.30 Å.", "The formation energy is relative to hcp Tl, double hcp La, ω-Ti (lower in r²SCAN+rVV10 than its usual form) and O₂ molecules.", "No moments survive from a start with parallel spins.", "The band gap is indirect, from a point near k = (0.43, 0, 0) to Γ. The least direct gap lies at Γ. Here k is in the reciprocal axes of the conventional cell."]}, "run_times": {"relaxation_and_ground_state": ["The learned potential PET-MAD, first guess at the structure, which DFT may not use (14 atoms): 14 s on 4 vCPUs (AMD EPYC).", "Our DFT code, r²SCAN+rVV10 single point, 3 runs (14 atoms): from 4 s (32 k-points) to 10 s (36 k-points, spin-polarised) on 4 vCPUs, summing to 22 s.", "Our DFT code, r²SCAN+rVV10 relaxation, 4 runs (14 atoms): from 10 s (32 k-points, 6 steps) to 15 s (50 k-points, 8 steps) on 4 vCPUs (Intel Xeon 6975P-C), summing to 50 s.", "Our DFT code, r²SCAN+rVV10 single point with band energies, 3 runs (14 atoms, 50 k-points): from 7 s (bands at 7 k-points) to 13 s (bands at 31 k-points) on 4 vCPUs (Intel Xeon), summing to 28 s.", "Our DFT code, r²SCAN+rVV10+SOC single point with band energies (14 atoms, 32 k-points, bands at 12 k-points): 15 s on 4 vCPUs (AMD EPYC 9R45).", "Together these used 8.6 vCPU-minutes."]}}